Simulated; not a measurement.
{"series": "Ga on Si's site in different crystals, at a charge of −1, as a scatterer of heat", "what_changes": "the host, in order of its own conductivity", "about": "These values are gathered from the members' own records, and the series may have further members that aren't given here. A pair of members is compared in the methods that have both. The methods disagree on it if two put it in opposite orders, each by more than any stated margin, and it's otherwise too close to tell if one is within that margin. Signs are counted likewise. A percentage is null where the mean size is within the margin. Agreement between methods doesn't show that they're right.", "quantities": [{"quantity": "the thermal resistivity that 1e20 defects per cm³ add at 300 K, in m K/kW", "methods_and_checks": ["Each value is from VASP's force constants in that method, our T-matrix for one defect, and phono3py's Boltzmann equation, with our own sum over the three lowest branches. HSE06 and PBEsol take part of their force constants from r²SCAN, so the three aren't independent. Scattering by free carriers is left out, and for dopants that give them the measured added resistivity is typically four times r²SCAN's. For other impurities r²SCAN's is typically off by a factor of 1.6, either way. Both missed our pass mark of 1.5. Defects nearly always lower the conductivity, so the tally of signs says little here."], "members": [{"member": "ordered SiGe", "r²SCAN": 5.75, "HSE06": 5.65, "PBEsol": 6.24}, {"member": "Si", "r²SCAN": 4.63, "HSE06": 4.47, "PBEsol": 5.0}, {"member": "β-Si3N4", "note": "Our conductivity of pure β-Si3N4 is 1.5 to 2 times the measured one.", "r²SCAN": 5.49, "HSE06": 5.48, "PBEsol": 6.33}, {"member": "4H-SiC", "note": "It's at 2b (0.3333, 0.6667, 0.25).", "r²SCAN": 2.52, "HSE06": 2.47, "PBEsol": 2.7}, {"member": "3C-SiC", "r²SCAN": 2.25, "HSE06": 2.23, "PBEsol": 2.46}], "agreement": {"all methods": {"on_each_member's_sign": {"agree": 5, "disagree": 0}, "on_each_pair's_order": {"agree": 9, "disagree": 1}}, "HSE06 against r²SCAN": {"on_each_member's_sign": {"agree": 5, "disagree": 0}, "on_each_pair's_order": {"agree": 10, "disagree": 0}, "mean_difference": -0.068, "mean_absolute_difference_as_percent_of_the_mean_size": 1.6, "mean_absolute_difference_in_changes_between_members_as_percent_of_their_mean_size": 3.8}, "PBEsol against r²SCAN": {"on_each_member's_sign": {"agree": 5, "disagree": 0}, "on_each_pair's_order": {"agree": 9, "disagree": 1}, "mean_difference": 0.418, "mean_absolute_difference_as_percent_of_the_mean_size": 10.1, "mean_absolute_difference_in_changes_between_members_as_percent_of_their_mean_size": 16.0}}}, {"quantity": "the fall in the conductivity, as a mean over directions, at 300 K with 1e20 defects per cm³, in per cent", "methods_and_checks": ["Each value is from VASP's force constants in that method, our T-matrix for one defect, and phono3py's Boltzmann equation, with our own sum over the three lowest branches. HSE06 and PBEsol take part of their force constants from r²SCAN, so the three aren't independent. Scattering by free carriers is left out, and for dopants that give them the measured added resistivity is typically four times r²SCAN's. For other impurities r²SCAN's is typically off by a factor of 1.6, either way. Both missed our pass mark of 1.5. Defects nearly always lower the conductivity, so the tally of signs says little here."], "members": [{"member": "ordered SiGe", "r²SCAN": 42.4, "HSE06": 43.0, "PBEsol": 40.1}, {"member": "Si", "r²SCAN": 42.4, "HSE06": 42.8, "PBEsol": 38.9}, {"member": "β-Si3N4", "note": "Our conductivity of pure β-Si3N4 is 1.5 to 2 times the measured one.", "r²SCAN": 53.3, "HSE06": 53.2, "PBEsol": 51.1}, {"member": "4H-SiC", "note": "It's at 2b (0.3333, 0.6667, 0.25).", "r²SCAN": 51.0, "HSE06": 52.9, "PBEsol": 52.8}, {"member": "3C-SiC", "r²SCAN": 51.7, "HSE06": 53.5, "PBEsol": 53.2}], "agreement": {"margin": 1.0, "all methods": {"on_each_member's_sign": {"agree": 5, "disagree": 0}, "on_each_pair's_order": {"agree": 6, "disagree": 2, "too_close_to_tell": 2}}, "HSE06 against r²SCAN": {"on_each_member's_sign": {"agree": 5, "disagree": 0}, "on_each_pair's_order": {"agree": 6, "disagree": 0, "too_close_to_tell": 4}, "mean_difference": 0.92, "mean_absolute_difference_as_percent_of_the_mean_size": 2.0, "mean_absolute_difference_in_changes_between_members_as_percent_of_their_mean_size": 17.4}, "PBEsol against r²SCAN": {"on_each_member's_sign": {"agree": 5, "disagree": 0}, "on_each_pair's_order": {"agree": 6, "disagree": 2, "too_close_to_tell": 2}, "mean_difference": -0.94, "mean_absolute_difference_as_percent_of_the_mean_size": 4.7, "mean_absolute_difference_in_changes_between_members_as_percent_of_their_mean_size": 46.3}}}, {"quantity": "the guest's mean stiffness against being moved alone, as a change in per cent from that of the atom that it replaces", "methods_and_checks": ["Each value is from VASP's force constants in that method, our T-matrix for one defect, and phono3py's Boltzmann equation, with our own sum over the three lowest branches. HSE06 and PBEsol take part of their force constants from r²SCAN, so the three aren't independent. Scattering by free carriers is left out, and for dopants that give them the measured added resistivity is typically four times r²SCAN's. For other impurities r²SCAN's is typically off by a factor of 1.6, either way. Both missed our pass mark of 1.5."], "members": [{"member": "ordered SiGe", "r²SCAN": -17.0, "HSE06": -18.0, "PBEsol": -16.0}, {"member": "Si", "r²SCAN": -18.0, "HSE06": -20.0, "PBEsol": -18.0}, {"member": "β-Si3N4", "note": "Our conductivity of pure β-Si3N4 is 1.5 to 2 times the measured one.", "r²SCAN": -32.0, "HSE06": -34.0, "PBEsol": -33.0}, {"member": "4H-SiC", "note": "It's at 2b (0.3333, 0.6667, 0.25).", "r²SCAN": -27.0, "HSE06": -28.0, "PBEsol": -28.0}, {"member": "3C-SiC", "r²SCAN": -28.0, "HSE06": -29.0, "PBEsol": -29.0}], "agreement": {"margin": 2.0, "all methods": {"on_each_member's_sign": {"agree": 5, "disagree": 0}, "on_each_pair's_order": {"agree": 8, "disagree": 0, "too_close_to_tell": 2}}, "HSE06 against r²SCAN": {"on_each_member's_sign": {"agree": 5, "disagree": 0}, "on_each_pair's_order": {"agree": 8, "disagree": 0, "too_close_to_tell": 2}, "mean_difference": -1.4, "mean_absolute_difference_as_percent_of_the_mean_size": 5.7, "mean_absolute_difference_in_changes_between_members_as_percent_of_their_mean_size": 7.5}, "PBEsol against r²SCAN": {"on_each_member's_sign": {"agree": 5, "disagree": 0}, "on_each_pair's_order": {"agree": 8, "disagree": 0, "too_close_to_tell": 2}, "mean_difference": -0.4, "mean_absolute_difference_as_percent_of_the_mean_size": 3.3, "mean_absolute_difference_in_changes_between_members_as_percent_of_their_mean_size": 12.5}}}]}